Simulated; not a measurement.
{"formula": "YAu8Ga2", "space_group": "C2/m", "property": "optical response and colour of a metal", "method": {"name": "r²SCAN", "program": "dft", "known_error": "In our tests on 21 metals, its reflectance near 633 nm missed the measured one by 4 percentage points in the median, but by 19 to 28 in copper, TiN and AuAl₂, and in an earlier test by 38 in VN."}, "notes": ["The spectrum is that of independent particles, without local fields or spin–orbit coupling. The free electrons' damping isn't calculated, but taken as 0.1 eV. The transitions between bands are smeared by 0.1 eV, and their lifetimes, which would smooth peaks and dips, are left out.", "A reflectance is a flat surface's at normal incidence, and the colour is that of its mirror reflection in daylight. They and ε are means over polarisations. The film is free-standing and has that mean ε, and the sunlight is AM1.5G. The sphere is far smaller than the wavelength, and a value for a range is a mean over photon energy.", "r²SCAN puts the filled d bands of Au too high, so any transitions from them begin too low, in a true metal by some tenths of an eV.", "The lowest plasmon is taken as the first energy at which ε₁ rises through zero with an ε₂ under 2, or under 5 if that zero is sharp. The strongest peak of energy loss can lie far higher. Over 8 eV ε₁ often grazes zero, so the plasmon can be many eV wide, and another zero could have counted. Its energy hasn't been tested against measurement."], "structure": {"cell": {"a": 14.143, "b": 4.226, "c": 7.806, "beta": 119.08}, "sites": [["Y", "2a", 0, 0, 0], ["Au", "4i", 0.097, 0, 0.4701], ["Au", "4i", 0.1831, 0, 0.8946], ["Au", "4i", 0.3344, 0, 0.7057], ["Au", "4i", 0.4594, 0, 0.2535], ["Ga", "4i", 0.2793, 0, 0.293]], "relaxed_in": "r²SCAN", "starting_structure": "a calculated one from the Alexandria database"}, "values": {"unscreened_plasma_energy_of_free_electrons_eV": 4.98, "least_unscreened_plasma_energy_over_polarisations_eV": 3.72, "polarisation_of_plasmon_and_onset": "in the direction in which the crystal conducts best", "lowest_plasmon_eV": 11.36, "interband_onset_eV": null, "reflectance_percent": {"450 nm": 62, "550 nm": 66, "633 nm": 69, "650 nm": 69}, "permittivity_at_633_nm": {"ε1": -13, "ε2": 22}, "interband_ε2": {"0.5 eV": 66, "0.75 eV": 55, "1 eV": 48, "1.25 eV": 44, "1.5 eV": 34, "2 eV": 21, "3 eV": 9.4, "5 eV": 5.9}, "plasmonic_quality_−ε1/ε2_at_633_nm": 0.6, "colour_CIELAB": {"L*": 85, "a*": 0, "b*": 4, "C*": 4}, "sunlight_absorbed_by_an_opaque_piece_percent": 32, "daylight_through_a_10_nm_film_percent": 22, "width_of_hyperbolic_range_eV": 0.0, "absorption_of_a_small_sphere_in_water_um2_per_um3": {"400 to 700 nm": 18, "700 to 1350 nm": 3.4}, "mean_interband_ε2_from_800_to_2500_nm": 48}, "ground_state": {"method": "r²SCAN", "program": "dft", "energy_above_hull_meV_per_atom": 39, "magnetic_order": "none"}, "notes_on_the_results": {"notes": ["The free electrons' plasma energy is 4.98 eV (6.3 along b, 4.5 at 21° from c and 3.7 at 50° from a). The plasmon is given for light polarised in the direction in which the crystal conducts best. With the transitions between bands, the lowest plasmon lies at 11.36 eV, where that polarisation's ε₁ rises through zero and ε₂, with the free electrons' part, is 1.9.", "For light polarised in the direction in which the crystal conducts best, the ε₂ of the transitions between bands is already over 1 at 0.3 eV, the lowest energy that is looked at, so no onset is given. A clear window, in which it stays under 1 just above the plasmon, is looked for only where the plasmon lies under 5 eV.", "At 633 nm, depending on the polarisation, the reflectance runs from 67 to 72%, a contrast of 5 points.", "The absorption of a small sphere of it in water has no strong, clear peak between 0.5 and 5 eV, but rises to 78 μm² per μm³ by 5 eV. The sphere's plasmon needs ε₁ near −3.5 and a small ε₂.", "From 0.56 eV to 1.34 eV, ε₁ is negative for one polarisation and positive for another. But to count as hyperbolic it has to be larger in size than ε₂ in both, and no such range is 0.05 eV wide. Within that stretch it comes nearest at 1.04 eV, where ε is −28 + 41i along b and 14 + 50i at 43° from a."]}, "run_times": {"this_property": ["r²SCAN single point with independent-particle optics (11 atoms, 300 k-points, 150-point k-mesh for the optics, 162 bands, k·p interpolation between the k-points): 49 s on 16 vCPUs (AMD EPYC)."]}}